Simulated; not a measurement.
{"formula": "CsYb3Se4", "space_group": "P6_3/mmc", "property": "band gap", "method": {"name": "HSE06, without phonons or spin–orbit coupling", "program": "dft", "known_error": "In our tests HSE06 gave no result for about one crystal in 500."}, "notes": ["The remaining notes are on the crystal's structure and ground state.", "r²SCAN binds trivalent Yb too weakly, by about 0.6 eV for each Yb atom beyond its usual error, and divalent YbCl₂ by 0.4, in our tests against measurement. It also puts Yb's filled 4f levels too high, which narrows the gap of a compound of divalent Yb or closes it.", "r²SCAN+rVV10 can give a metal moments that are too large, or that the real one lacks, and can choose the wrong order."], "caution": "The crystal's structure or ground state is in some doubt; see the notes after the results.", "structure": {"cell": {"a": 4.175, "c": 29.95}, "sites": [["Cs", "2c", "1/3", "2/3", 0.25], ["Yb", "2a", 0, 0, 0], ["Yb", "4f", "1/3", "2/3", 0.6148], ["Se", "4e", 0, 0, 0.1627], ["Se", "4f", "1/3", "2/3", 0.0546]], "relaxed_in": "r²SCAN+rVV10", "starting_structure": "a calculated one from the Materials Project"}, "values": {"band_gap_eV": null}, "ground_state": {"method": "r²SCAN+rVV10", "program": "dft", "energy_above_hull_meV_per_atom": 0, "band_gap_eV": 0.0, "band_gap_with_spin_orbit_eV": 0.0, "magnetic_order": "ferromagnetic", "kind_of_order_is_decided_in_this_method": false}, "notes_on_the_results": {"notes": ["HSE06 gave no result. The electrons did not reach self-consistency.", "The remaining notes are on the crystal's structure and ground state.", "The magnetic order is undecided, since the lowest states are too close to rank with confidence.", "The magnetic order is in doubt, since the runs that ranked the orders may have filled the orbitals differently.", "With an open 4f shell on Yb, the crystal may really have a gap: in our tests r²SCAN left none in NaYbS₂, to which HSE06 gave 2.2 eV."]}, "run_times": {"this_property": ["HSE06 single point with band energies, with its SCF unconverged, 2 runs (16 atoms, 49 k-points, bands at 8 k-points, spin-polarised): 85 s to 3.1 min each on 32 vCPUs (AMD EPYC)."]}}